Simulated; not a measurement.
{"formula": "LaRe4GeSi", "space_group": "Amm2", "property": "electric field gradients and quadrupole couplings", "method": {"name": "r²SCAN", "program": "dft", "known_error": "In our tests on 74 crystals, 83 quadrupole couplings of various elements lay typically 10% from the measured ones, and within 25% four times in five, though small ones can be far off."}, "notes": ["The gradients are for atoms at rest. Vzz is the tensor's principal value of largest size. A coupling is the size of eQVzz/h, for the isotope's tabulated quadrupole moment Q (Stone, IAEA, INDC(NDS)-0833, 2021). A site's number counts its element's sites in the structure's order. The gradients are calculated with harder PAW data than usual, which can change the gradients at elements other than Re by about a tenth.", "Spin–orbit coupling is left out, which can move the gradients at and beside Re. In our tests it moved some heavy elements' by next to nothing, and Bi's in Bi₂Se₃ by over half."], "caution": "Some of these results are doubtful; see the notes after them.", "structure": {"cell": {"a": 4.17, "b": 4.204, "c": 14.22}, "sites": [["La", "2a", 0, 0, 0], ["Re", "2a", 0, 0, 0.2962], ["Re", "2a", 0, 0, 0.6947], ["Re", "2b", 0.5, 0, 0.1903], ["Re", "2b", 0.5, 0, 0.8003], ["Ge", "2b", 0.5, 0, 0.4104], ["Si", "2b", 0.5, 0, 0.5921]], "relaxed_in": "r²SCAN", "starting_structure": "a calculated one from the Open Quantum Materials Database"}, "values": {"sites": {"La": {"Vzz_1e21_V_per_m2": -6.4, "asymmetry": 0.33, "isotope": "139La", "quadrupole_coupling_size_MHz": 31.9, "highest_NQR_line_MHz": 6.76}, "Re1": {"Vzz_1e21_V_per_m2": 7.14, "asymmetry": 0.33, "Vzz_axis": "along c", "isotope": "187Re", "quadrupole_coupling_size_MHz": 335, "highest_NQR_line_MHz": 98.4}, "Re2": {"Vzz_1e21_V_per_m2": -5.65, "asymmetry": 0.05, "Vzz_axis": "along a", "isotope": "187Re", "quadrupole_coupling_size_MHz": 265, "highest_NQR_line_MHz": 79.5}, "Re3": {"Vzz_1e21_V_per_m2": -12.1, "asymmetry": 0.19, "Vzz_axis": "along b", "isotope": "187Re", "quadrupole_coupling_size_MHz": 566, "highest_NQR_line_MHz": 168}, "Re4": {"Vzz_1e21_V_per_m2": 11.7, "asymmetry": 0.89, "Vzz_axis": "along c", "isotope": "187Re", "quadrupole_coupling_size_MHz": 549, "highest_NQR_line_MHz": 148}, "Ge": {"Vzz_1e21_V_per_m2": 5.72, "asymmetry": 0.05, "isotope": "73Ge", "quadrupole_coupling_size_MHz": 27.1, "highest_NQR_line_MHz": 4.52}, "Si": {"Vzz_1e21_V_per_m2": 3.29, "asymmetry": 0.09}}}, "ground_state": {"method": "r²SCAN", "program": "dft", "energy_above_hull_meV_per_atom": 0, "magnetic_order": "none"}, "notes_on_the_results": {"notes": ["By Löwdin's projections, Re1's d orbitals hold 5.93 electrons, and dxy + dx²−y² − (dxz + dyz)/2 − dz² is +0.03, with z along the axis of Vzz; Re3's d orbitals hold 6.01 electrons, and dxy + dx²−y² − (dxz + dyz)/2 − dz² is −0.02, with z along the axis of Vzz; Re4's d orbitals hold 5.98 electrons, and dxy + dx²−y² − (dxz + dyz)/2 − dz² is +0.06, with z along the axis of Vzz. These counts move charge from anions to cations, so they compare only between sites with like neighbours, and to about 0.03 electron. A positive imbalance makes Vzz more positive, but uneven p orbitals, which aren't counted, often outweigh it.", "At La, Ge and Si, a coarser mesh of k-points may change the gradient by up to a quarter, or by 0.04 × 10²¹ V/m² where it is small.", "Where the asymmetry is near 1, Vzz's sign and axis say little."]}, "run_times": {"this_property": ["r²SCAN single point with electric field gradients, 2 runs (7 atoms, 800 eV cutoff): 1.9 min (1,500 k-points) and 2.7 min (3,234 k-points) on 16 vCPUs (Intel Xeon).", "r²SCAN single point (7 atoms, 720 k-points): 31 s on 4 vCPUs (Intel Xeon).", "Together these used 75 vCPU-minutes."]}}